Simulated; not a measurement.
{"property": "XPS core-level shifts at a defect", "host": "β-Ga₂O₃", "formula": "Ga2O3", "space_group": "C2/m", "defect": "Ir on a site of Ga", "symbol": "Ir_Ga(0)", "charge": 0, "series": ["Core-level shifts of the host's atoms around a guest on a site of Ga in β-Ga₂O₃"], "method": "Every value is calculated by DFT, and not measured, in the plane-wave PAW program VASP 6.6.1. The cell has 170 sites, on a lattice from r²SCAN in our DFT code, with one mean-value k-point, a cutoff of 410 eV, a finer grid for the density than usual and the PAW files Ga_d_GW, Ir and O. The start is the lowest state of this charge in an earlier search of many sites, shapes and spins, in r²SCAN and HSE06. Its relaxation is in the meta-GGA r²SCAN, as a closed shell. That state's bonds, charges and core levels are used to choose at most three atoms, within 5.5 Å of the defect. On that structure, r²SCAN, the screened hybrid HSE06 and the GGA PBEsol give each one's binding energy as the difference of two total energies (ΔSCF), without and with a whole core hole. Its electron leaves the cell, the valence electrons relax, and the atoms and the other core electrons are held. The hole has no spin, and there is no spin–orbit coupling. Such an energy holds a constant of the PAW file, so only its shift is given, from a reference in the same supercell. Our own code aligns each cell with the perfect one by its far atoms' core levels, and takes out the potential of a charged defect's images, as Kumagai and Oba's point charges (Phys. Rev. B 89, 195205) in the crystal's calculated static permittivity. Bader charges are from critic2, with the smooth valence density summed in the whole density's basins, so they can differ from all-electron ones. The warm-ups start from neutral atoms' density, which in a charged cell draws a harmless warning from VASP's mixer (BRMIX).", "definitions": "A positive shift is to a higher binding energy. It's that between two peaks of one sample, with one Fermi level, in the limit of few defects. A defect that moves the Fermi level also moves all the peaks together, which isn't counted. A charged defect's own potential is counted, with no screening by free carriers or by a nearby defect of the other sign. The initial-state part is from the Kohn–Sham core level in the ground state, and the screening part is the rest, which is negative where the electrons screen the hole better than at the reference. The final state is the one that an SCF with a closed shell reached, and there are no satellites, widths or intensities. Few atoms lie beside a dilute defect, so a shift doesn't show that its peak could be seen. A small v is a vacancy.", "lab_check": "This method missed its lab check, whose mark was a mean miss of 25%. On 36 shifts of a host's atom with one or two known bonds changed, r²SCAN's mean miss was 0.63 eV, or 56% of the measured shifts' mean size (59% in HSE06 and 52% in PBEsol). Of the 34 that were measured at 0.3 eV or more, it gave 33 the right sign and 1 almost no shift, but it gave the smaller shift of Si–H in silicon the wrong sign. All are lines of O, C, Si, Ge or As, so no metal's line was checked, and none was measured at a lone defect in a bulk crystal. They are of the same bond at a surface, at an interface or in a film, where its strain, screening and charge differ. Our shift was too large in 13 of the 14 where our defect was charged (mostly O–H), and too small in 15 of the 22 where it was neutral. On 6 shifts between two forms of a guest, mostly in heavily doped or implanted samples, r²SCAN's mean miss was 2.55 eV (89%), with every sign right. Most of that miss is from two shifts in SiO₂ between forms of opposite charge, which it made about 2.5 times too large.", "known_error": "In our tests in r²SCAN, a cell about twice as large moved 35 shifts at 16 charged defects by a mean 0.02 eV (1.5% of their mean size) and at most 0.08, and 12 shifts at 6 neutral ones by a mean 0.04 eV (6%) and at most 0.15, at a deep defect in silicon. A cutoff of 600 eV with harder PAW files for the light elements moved 20 shifts by a mean 0.01 eV (0.7%). Like atoms' core levels in the perfect cells differ by up to 0.04 eV, and mostly by under 0.01, so a shift of under 0.1 eV means little. Searching 47 defects again, with three times the random moves, found a state that was over 0.1 eV lower at 5 of their 154 stable charges (3%), all in oxides.", "notes": ["Ir's own line isn't given, as this defect is the reference for Ir's other forms in this crystal."], "lines": [{"line": "O 1s", "atom": "O7", "which": "the O whose bonds the defect changes most, or one of several such, which is on or near a site of its own, 2.1 Å from the nearest part of the defect", "neighbours_in_r²SCAN": "3 Ga at 1.88 to 2.06 Å and 1 Ir at 2.08 Å", "Bader_charge_in_r²SCAN_e": -1.21, "against": "the line of O on the same kind of site in the perfect crystal", "shift_eV": {"r²SCAN": 0.25, "HSE06": 0.27, "PBEsol": 0.31}, "shift_from_the_mean_line_of_all_its_sites_eV": {"r²SCAN": 0.35, "HSE06": 0.37, "PBEsol": 0.42}, "agreement_between_methods": "The three methods agree on the sign. They span 0.06 eV, or 22% of their mean size.", "parts_in_r²SCAN_eV": {"initial_state": 0.39, "screening": -0.14}, "alignment_and_images_included_in_r²SCAN_eV": 0.02, "reference_sites_in_r²SCAN": [{"is_this_atom's": true, "share": 0.33, "neighbours": "4 Ga at 1.87 to 2.08 Å", "Bader_charge_e": -1.31, "shift_from_the_mean_eV": 0.1}, {"share": 0.33, "neighbours": "3 Ga at 1.84 to 1.94 Å", "Bader_charge_e": -1.3, "shift_from_the_mean_eV": 0.12}, {"share": 0.33, "neighbours": "3 Ga at 1.84 to 1.94 Å", "Bader_charge_e": -1.3, "shift_from_the_mean_eV": -0.22}]}, {"line": "Ga 2p", "atom": "Ga8", "which": "of the Ga at and around the defect, the one with the largest initial-state shift, which is on or near a site of its own, 3.1 Å from the nearest part of the defect", "neighbours_in_r²SCAN": "6 O at 1.93 to 2.06 Å", "Bader_charge_in_r²SCAN_e": 1.99, "against": "the line of Ga on the same kind of site in the perfect crystal", "shift_eV": {"r²SCAN": -0.14, "HSE06": -0.13, "PBEsol": -0.15}, "shift_from_the_mean_line_of_all_its_sites_eV": {"r²SCAN": -0.18, "HSE06": -0.17, "PBEsol": -0.21}, "agreement_between_methods": "The three methods agree on the sign. They span 0.02 eV, or 14% of their mean size.", "parts_in_r²SCAN_eV": {"initial_state": -0.08, "screening": -0.06}, "alignment_and_images_included_in_r²SCAN_eV": 0.02, "reference_sites_in_r²SCAN": [{"share": 0.5, "neighbours": "4 O at 1.84 to 1.87 Å", "Bader_charge_e": 1.91, "shift_from_the_mean_eV": 0.04}, {"is_this_atom's": true, "share": 0.5, "neighbours": "6 O at 1.94 to 2.08 Å", "Bader_charge_e": 2.0, "shift_from_the_mean_eV": -0.04}]}], "structure_in_r²SCAN": {"shape": "One Ir lies on a 6-fold site of Ga, with 6 O at 2.04 to 2.08 Å. The site of Ga that holds Ir is of kind 2 of 2, which has 6 O at 1.94 to 2.07 Å in the perfect crystal.", "largest_force_eV_per_Å": 0.02, "nearest_and_most_shifted_atoms": {"columns": "atom, x, y and z (Å from the defect's middle), Bader charge (e), and initial-state shift (eV; Ga 2p and O 1s) from its own site in the perfect crystal, or for one of the defect's own atoms from its reference", "rows": ["Ir1 0.000 0.000 0.000 +1.38 –", "O2 1.939 0.001 0.647 -1.20 +0.38", "O3 -1.985 0.001 -0.492 -1.21 +0.01", "O4 0.362 -1.591 -1.246 -1.19 +0.19", "O5 0.361 1.591 -1.247 -1.19 +0.19", "O6 -0.157 1.586 1.338 -1.21 +0.38", "O7 -0.155 -1.586 1.338 -1.21 +0.39", "Ga8 -0.011 3.081 -0.080 +1.99 -0.08", "Ga9 -0.011 -3.081 -0.078 +1.99 -0.08", "Ga10 1.740 1.537 2.031 +1.99 +0.02", "Ga11 1.742 -1.537 2.032 +1.99 +0.02", "Ga12 3.229 0.001 -0.710 +1.91 +0.02", "Ga13 -0.134 -1.521 -3.011 +1.91 -0.01", "Ga14 -0.132 1.521 -3.013 +1.91 -0.01", "O15 -2.490 0.000 2.302 -1.29 +0.10", "Ga16 -2.934 -1.541 -0.719 +1.91 -0.08"]}, "primitive_cell_Å": ["0.0000 3.0398 0.0000", "-1.3888 0.0000 5.6410", "6.1283 -1.5199 0.0022"], "supercell_matrix": [[-2, -2, -1], [-4, 1, 0], [1, -1, -2]], "nearest_image_Å": 12.6}, "run_times": ["r²SCAN relaxation in VASP, with core levels and a triplet's single point (170 atoms): 3,304 s on 16 vCPUs (AMD EPYC).", "r²SCAN relaxation of the perfect cell in VASP, with core levels (170 atoms): 1,010 s on 16 vCPUs (AMD EPYC).", "r²SCAN single point in VASP, and its Bader charges in critic2, 2 runs (170 atoms): 614 to 672 s each on 16 vCPUs (AMD EPYC).", "r²SCAN single points without a core hole and with each, in VASP, from a semilocal warm-up, 3 runs (170 atoms): 1,473 to 2,180 s each on 16 vCPUs (AMD EPYC).", "HSE06 single point without a core hole, in VASP, from a semilocal warm-up, 2 runs (170 atoms): 2,408 to 2,658 s each on 16 vCPUs (AMD EPYC).", "HSE06 single point with a core hole, in VASP, from a semilocal warm-up, 7 runs (170 atoms): 2,048 to 3,066 s each on 16 vCPUs (AMD EPYC, Intel Xeon).", "PBEsol single points without a core hole and with each, in VASP, from a semilocal warm-up, 3 runs (170 atoms): 679 to 893 s each on 16 vCPUs (AMD EPYC).", "PBEsol single point without a core hole, in VASP, from a semilocal warm-up (170 atoms): 371 s on 16 vCPUs (AMD EPYC)."]}